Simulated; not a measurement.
{"formula": "Zn2(O2)F4", "space_group": "C2/m", "property": "band gap", "method": {"name": "HSE06, without phonons or spin–orbit coupling", "program": "dft", "known_error": "We have no test on such magnets, and in our tests on 44 magnetic insulators of 3d metals HSE06 missed the measured gap by 0.7 eV on average."}, "notes": ["Whether the gap is direct is judged in the zone of the magnetic cell, which is twice as large as the crystal's primitive cell and folds its bands.", "The remaining notes are on the crystal's structure and ground state.", "r²SCAN+rVV10 can choose the wrong magnetic order, or give one to a crystal that really has none."], "values": {"band_gap_eV": 5.01, "gap_type": "indirect", "least_direct_gap_eV": 5.05, "sizes_of_the_largest_moments_within_atomic_spheres_μB": {"O": 0.57}}, "structure": {"cell": {"a": 14.759, "b": 3.101, "c": 5.385, "beta": 79.15}, "sites": [["Zn", "4i", 0.2478, 0, 0.2507], ["O", "4i", 0.0178, 0, 0.3896], ["F", "4i", 0.1838, 0, 0.6203], ["F", "4i", 0.3175, 0, 0.8847]], "relaxed_in": "r²SCAN+rVV10", "starting_structure": "a calculated one from the Alexandria database"}, "ground_state": {"method": "r²SCAN+rVV10", "program": "dft", "energy_above_hull_meV_per_atom": 93, "band_gap_eV": 3.18, "magnetic_order": "antiferromagnetic"}, "run_times": {"this_property": ["HSE06 single point with band energies (16 atoms, 24 k-points, bands at 4 k-points, spin-polarised): 29 s on 16 vCPUs (AMD EPYC)."]}}